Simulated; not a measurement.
{"formula": "La3Au3In8", "space_group": "C2/m", "property": "orbital make-up of the electronic states", "method": {"name": "r²SCAN, with Löwdin's projections of the states", "program": "our DFT code", "known_error": "In our tests on 61 crystals, our DFT code and VASP agreed within 0.05 eV on a centre and 1 point on a share nine times in ten, but another choice of orbitals often changes a share by 10 to 60% of itself, and typically moves a centre by 0.1 eV, or by 0.3 for an early metal's d and 0.7 for a metal's p."}, "notes": ["Our DFT code projects the states on free atoms' orbitals, made orthogonal by Löwdin's method, and our own script averages over energy, so counts and shares are approximate.", "A shell's centre is the mean energy of the middle 80% of its filled states, over all its element's atoms, and its marks are the means around their 10% and 90% points. Its count includes its share of the bonds, so a formally empty shell has one too.", "Energies are from the Fermi level, and states are counted down to −12 eV, or −17 for La 5d, In 5s and In 5p. A shell may have gaps between its marks, so its centre is a mean and needn't be a level. Weight in a distant band can pull a mark far out, and the centre too.", "Densities of states are of both spins, and are converged to about 5%, except beside narrow peaks and in dips. Those at the Fermi level are averaged over about 0.1 eV, so beside a steep edge they take in its tail.", "The rest of the states lies in shells that aren't named, such as most elements' outer s, or in no orbital, as between the atoms. Most metals' empty p shells aren't projected on, so their neighbours' counts and shares take in part of that weight.", "The d shell of La is wide enough to take in part of the neighbours' states, so its weight in the filled states and at the Fermi level can be too high.", "The f shell of La is empty in the free atom, so its count is mixed in from other states, and its weight in the filled states and at the Fermi level depends much on the projection.", "These states are calculated without spin–orbit coupling, which would split Au 5d and In 5p."], "structure": {"cell": {"a": 17.296, "b": 4.775, "c": 10.512, "beta": 126.36}, "sites": [["La", "2a", 0, 0, 0], ["La", "4i", 0.2996, 0, 0.3128], ["Au", "2c", 0, 0, 0.5], ["Au", "4i", 0.348, 0, 0.7053], ["In", "4i", 0.1446, 0, 0.859], ["In", "4i", 0.1485, 0, 0.4285], ["In", "4i", 0.3455, 0, 0.962], ["In", "4i", 0.4979, 0, 0.3155]], "relaxed_in": "r²SCAN", "starting_structure": "a calculated one from the Alexandria database"}, "values": {"filled_shells": {"La 5d": {"electrons_per_atom": 2.2, "centre_eV": -2.28, "lower_mark_eV": -6.4, "upper_mark_eV": -0.3}, "La 4f": {"electrons_per_atom": 0.2, "centre_eV": -1.58, "lower_mark_eV": -4.9, "upper_mark_eV": -0.2}, "Au 5d": {"electrons_per_atom": 9.6, "centre_eV": -4.9, "lower_mark_eV": -5.8, "upper_mark_eV": -3.8}, "In 5s": {"electrons_per_atom": 1.1, "centre_eV": -5.76, "lower_mark_eV": -8.5, "upper_mark_eV": -1.9}, "In 5p": {"electrons_per_atom": 2.1, "centre_eV": -3.05, "lower_mark_eV": -7.1, "upper_mark_eV": -0.7}}, "states_at_the_fermi_level_per_eV_per_atom": 0.4, "mean_states_per_eV_per_atom_in_ranges_from_the_fermi_level": {"−1.5 to 0 eV": 0.49, "−0.3 to 0 eV": 0.39, "0 to 0.3 eV": 0.46, "0 to 1.5 eV": 0.64}, "shares_at_the_fermi_level_percent": {"La 5d": 39, "In 5p": 33, "In 5s": 10, "Au 5d": 5, "La 4f": 5, "the rest": 7}, "states_at_the_fermi_level_per_eV_per_atom_of_its_element": {"La 5d": 0.73, "La 4f": 0.092, "Au 5d": 0.094, "In 5s": 0.072, "In 5p": 0.23}}, "ground_state": {"method": "r²SCAN", "program": "our DFT code", "energy_above_hull_meV_per_atom": 46, "magnetic_order": "none"}, "notes_on_the_results": {"notes": ["Within 1.5 eV of the Fermi level the density of states, per eV and atom and averaged over about 0.1 eV, is highest (2.03) at the upper end of that range. Within 1.5 eV of the Fermi level it is lowest (0.39) at −0.10 eV."]}, "run_times": {"this_property": ["Our DFT code, r²SCAN single point with density of states (14 atoms, 8×8×8 k-mesh, 15×15×15 k-mesh for the density of states): 2.8 min on 16 vCPUs (AMD EPYC)."]}}